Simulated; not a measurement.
{"layers_of": "acac", "formula": "C5H7O2", "series": "Only the coverage changes.", "abbreviations": {"acac": "acetylacetonate, C5H7O2"}, "face": "Ru(10-11)", "about": "Part of a network of reactions for the thermal atomic layer deposition of Ru on itself. The slab was cut from the crystal at rev-vdW-DF2's lattice (a = 2.711, c = 4.276 Å), and is 6.5 Å thick, with its lowest 50% of atoms held. In rev-vdW-DF2 its surface energy is 10% above that of the lowest face that was tried, (0001). In rev-vdW-DF2's tests of this slab with Cl, CO and an adatom, a finer k-mesh than the energies' moved an energy of adsorption by up to 0.02 eV (1.0%), a wider cell (where the site was the same) by 0.008 eV (0.4%), and more held layers by 0.09 eV (4.8%), where the percentages are of those energies' mean size.", "method": "Plane-wave PAW DFT in our DFT code. rev-vdW-DF2 made the structures and vibrations, from starts that learned potentials proposed, and r²SCAN+rVV10, optB88-vdW and RPBE are single points on those structures. optB88-vdW is close kin to rev-vdW-DF2, so their agreement shows little. RPBE has no dispersion, so it binds large fragments too weakly, to the slab and to each other. A star marks what is adsorbed. Energies are electronic, with no zero-point energy unless they say so. PET-MAD ran with D3 dispersion. The slab is Ru56, with its lowest 28 atoms held, in a cell of 0.93 nm² by 27.5 Å, with a dipole correction. Its k-mesh is 2×2 shifted for structures and 3×3 for energies, which are extrapolated from a Gaussian smearing of 0.2 eV. Each energy had a search for lower electronic states. rev-vdW-DF2's also tested for a magnet, and the other methods have spin only where it found one. Each layer is the lowest that was found with every copy whole and touching the slab, and with no atom of the slab over about 1.8 Å from its site. It has to repeat with the cell, so an order that doesn't fit is missed. Copies may not come within bonding distance, of about 1.25 single bonds, except by metal, Si or B atoms, or as bare P. Nothing here tests a layer against breaking up, or against a compound of the film. The cell holds only a few copies, and some counts can't pack evenly in it. So where the binding jumps, and by how much, depends on the cell as well as on the ligand. ", "known_errors": ["Against 9 binding energies of H, O and small molecules on Ru, Rh and Ir, derived from measurements, the mean absolute error was 0.33 eV (29% of the mean size) in rev-vdW-DF2, 0.49 (43%) in r²SCAN+rVV10, 0.33 (29%) in optB88-vdW and 0.29 (25%) in RPBE. In rev-vdW-DF2, all of them were too strong. RPBE's error is mostly that of NH₃ and two alkanes, which it binds too weakly or not at all. In rev-vdW-DF2, 7 differences between them of over 0.2 eV (0.61 on average) were 25% off, and 100% had the right sign. So rev-vdW-DF2 missed our pass mark (0.2 eV and 25%, with differences under 50% off and 85% right in sign). Trends between faces are barely tested. No measured case had a halogen, a precursor or a large ligand, or was on Mo or a compound.", "Against the 7 densest layers seen in vacuum on Ru and Rh, the mean absolute error was 0.10 of a layer (17% of the mean size) in rev-vdW-DF2, 0.14 (23%) in r²SCAN+rVV10, 0.10 (17%) in optB88-vdW and 0.08 (14%) in RPBE. Ours end where one more molecule binds by under 30 kT, partly at assumed temperatures, and Cl's and Br's were 56% and 31% too dense in rev-vdW-DF2, though slow sticking may limit the measured ones. Against 2 measured falls of binding with coverage on Ru, the mean absolute error was 0.18 eV (41% of the mean size) in rev-vdW-DF2, 0.15 (34%) in r²SCAN+rVV10, 0.18 (40%) in optB88-vdW and 0.07 (16%) in RPBE. So rev-vdW-DF2 met our pass mark (20% in the layers, and 0.2 eV and 50% in the falls). No measured case was of a large ligand, or on Mo or a compound.", "For 42 random fragments and faces, a search twice as long from another seed differed by 0.010 eV a copy on average over 216 counts (4% of their mean change with coverage), and 0.24 at worst, where no atom of the slab had moved by over 0.8 Å. Where one had, it was 0.037 eV a copy on average over 69 counts (11% of their mean change with coverage), and 0.23 at worst.", "In 54 random cases with no spin in the narrower cells, VASP's r²SCAN+rVV10 gave the changes in a copy's mean energy with coverage within 0.011 eV of this program's on average (2.4% of their mean size), and 0.05 eV at worst."], "search": "At each count the learned potential PET-MAD began 64 to 96 relaxations, of ordered and random arrangements and of changes to the lowest. Another learned potential also ranked the lowest, with short anneals. DFT relaxed up to 5 of each count, and a lower one may exist.", "reaction": "5 CH4(g) + 2 H2O(g) → acac* + 8.5 H2(g)", "how_to_read": "A further copy's energy is the mean for those added since the row before. Structures have z from the clean slab's highest atom, and leave out H. Distances between copies leave out H.", "clean_face_in_rev-vdW-DF2": {"sides_Å": [[9.76, 0.0], [-4.88, 9.49]], "repeats_of_its_smallest_cell": 7, "work_function_eV": 5.2, "highest_atoms_Å": "Ru 1.23 8.14 -2.28; Ru 1.23 5.43 -2.28; Ru 6.10 6.79 -2.28; Ru 1.23 2.72 -2.28; Ru 6.10 4.07 -2.28; Ru 1.23 0.01 -2.28; Ru 6.10 1.36 -2.28; Ru 3.48 6.78 -1.94; Ru 3.48 4.07 -1.94; Ru -1.40 5.43 -1.94; Ru 3.48 1.36 -1.94; Ru -1.40 2.72 -1.94; Ru -1.40 8.14 -1.94; Ru 8.35 0.00 -1.94; Ru 0.13 6.78 -0.28; Ru 0.13 4.07 -0.28; Ru 5.01 5.43 -0.28; Ru 0.13 1.36 -0.29; Ru 5.01 2.72 -0.28; Ru 5.01 8.14 -0.29; Ru 5.01 0.01 -0.28; Ru 2.35 8.14 0.00; Ru 2.35 5.43 0.00; Ru -2.53 6.78 0.00; Ru 2.35 2.72 0.00; Ru 7.22 4.07 0.00; Ru 2.35 0.01 0.00; Ru 7.22 1.36 0.00"}, "layers": [{"copies": 1, "per_nm²": 1.1, "each_further_copy_eV": {"rev-vdW-DF2": 2.97, "r²SCAN+rVV10": 3.27, "optB88-vdW": 2.97, "RPBE": 5.75, "range": "2.78 eV, 74% of their mean size (0.30 eV without RPBE)", "signs": "agree"}, "in_rev-vdW-DF2": {"copies_by_their_bonds": {"C to 1 Ru (×3); C to 2 Ru; H to 1 Ru; O to 2 Ru (×2)": 1}, "bonds_to_the_slab_Å": {"C–Ru": "2.11 to 2.51", "H–Ru": "1.91", "O–Ru": "2.10 to 2.18"}, "mean_bader_charge_e": -1.07, "work_function_eV": 4.27, "largest_move_of_a_slab_atom_Å": 0.12, "structure_Å": "C -2.24 6.45 2.49; C -1.06 5.93 1.70; O -1.04 4.57 1.49; C 0.22 6.63 1.78; C 1.53 5.95 1.97; C 1.73 4.99 3.11; O 2.60 6.76 1.69"}}, {"copies": 2, "per_nm²": 2.2, "each_further_copy_eV": {"rev-vdW-DF2": 3.52, "r²SCAN+rVV10": 3.87, "optB88-vdW": 3.36, "RPBE": 6.38, "range": "3.02 eV, 71% of their mean size (0.51 eV without RPBE)", "signs": "agree"}, "mean_of_all_copies_eV": {"rev-vdW-DF2": 3.24, "r²SCAN+rVV10": 3.57, "optB88-vdW": 3.17, "RPBE": 6.06}, "in_rev-vdW-DF2": {"copies_by_their_bonds": {"C to 1 Ru (×2); O to 2 Ru (×2)": 1, "C to 1 Ru (×3); C to 2 Ru; H to 1 Ru; O to 2 Ru (×2)": 1}, "bonds_to_the_slab_Å": {"C–Ru": "2.12 to 2.54", "H–Ru": "1.95", "O–Ru": "2.12 to 2.20"}, "to_the_nearest_other_copy_Å": "3.33", "mean_bader_charge_e": -1.04, "work_function_eV": 3.68, "largest_move_of_a_slab_atom_Å": 0.12, "structure_Å": "C 0.53 -0.10 2.87; C 1.52 0.64 1.99; O 1.02 1.88 1.60; C 2.93 0.45 2.26; C 3.99 1.39 2.18; C 5.22 1.22 3.04; O 3.87 2.56 1.59; C -2.25 6.30 2.53; C -1.07 5.86 1.71; O -1.01 4.51 1.47; C 0.20 6.60 1.78; C 1.52 5.94 1.97; C 1.73 4.97 3.10; O 2.58 6.78 1.71"}}, {"copies": 3, "per_nm²": 3.2, "each_further_copy_eV": {"rev-vdW-DF2": 4.7, "r²SCAN+rVV10": 5.15, "optB88-vdW": 4.5, "RPBE": 7.29, "range": "2.79 eV, 52% of their mean size (0.65 eV without RPBE)", "signs": "agree"}, "mean_of_all_copies_eV": {"rev-vdW-DF2": 3.73, "r²SCAN+rVV10": 4.1, "optB88-vdW": 3.61, "RPBE": 6.47}, "in_rev-vdW-DF2": {"copies_by_their_bonds": {"C to 2 Ru (×3); H to 1 Ru; O to 2 Ru (×2)": 1, "C to 1 Ru; C to 2 Ru; H to 1 Ru; O to 1 Ru; O to 2 Ru": 1, "C to 1 Ru; H to 1 Ru; O to 1 Ru (×2)": 1}, "bonds_to_the_slab_Å": {"C–Ru": "2.12 to 2.53", "H–Ru": "1.80 to 1.92", "O–Ru": "2.07 to 2.27"}, "to_the_nearest_other_copy_Å": "2.76 to 3.00", "mean_bader_charge_e": -0.9, "work_function_eV": 3.07, "largest_move_of_a_slab_atom_Å": 0.19, "structure_Å": "C -2.41 8.35 3.18; C -1.60 8.05 1.94; O -0.94 9.17 1.54; C -1.00 6.76 1.63; C -1.63 5.48 1.92; C -2.53 5.24 3.12; O -0.97 4.34 1.55; C 4.10 9.45 3.90; C 4.29 9.41 2.41; O 4.81 10.43 1.87; C 4.08 8.18 1.64; C 3.24 7.03 1.92; C 2.30 6.96 3.10; O 3.76 5.78 1.59; C 6.21 2.13 4.28; C 6.00 2.08 2.78; O 6.95 1.53 2.13; C 4.81 2.49 2.12; C 3.61 2.99 2.72; C 3.48 3.56 4.11; O 2.52 2.97 2.06"}}, {"copies": 4, "per_nm²": 4.3, "each_further_copy_eV": {"rev-vdW-DF2": 6.39, "r²SCAN+rVV10": 6.83, "optB88-vdW": 6.0, "RPBE": 10.04, "range": "4.04 eV, 55% of their mean size (0.83 eV without RPBE)", "signs": "agree"}, "mean_of_all_copies_eV": {"rev-vdW-DF2": 4.39, "r²SCAN+rVV10": 4.78, "optB88-vdW": 4.21, "RPBE": 7.36}, "in_rev-vdW-DF2": {"copies_by_their_bonds": {"C to 1 Ru; H to 1 Ru; O to 1 Ru (×2)": 2, "C to 1 Ru; C to 2 Ru; O to 1 Ru (×2)": 1, "C to 1 Ru; C to 2 Ru; O to 2 Ru": 1}, "bonds_to_the_slab_Å": {"C–Ru": "2.15 to 2.48", "H–Ru": "1.94 to 1.95", "O–Ru": "2.00 to 2.20"}, "to_the_nearest_other_copy_Å": "2.54 to 2.65", "mean_bader_charge_e": -0.68, "work_function_eV": 3.24, "largest_move_of_a_slab_atom_Å": 0.19, "structure_Å": "C -0.85 7.98 4.01; C -0.75 7.97 2.50; O -0.12 8.91 1.93; C -1.19 6.78 1.76; C -2.39 5.99 2.10; C -3.34 6.43 3.17; O -2.42 4.65 1.94; C 2.32 8.90 4.02; C 3.61 8.64 3.29; O 4.65 8.95 3.89; C 3.69 7.97 1.96; C 3.07 6.64 1.87; C 2.06 6.21 2.91; O 3.86 5.58 1.49; C 6.57 2.60 4.16; C 6.27 2.28 2.72; O 7.20 1.67 2.09; C 5.04 2.56 2.07; C 3.90 3.16 2.68; C 3.89 3.77 4.06; O 2.78 3.16 2.07; C 0.01 3.39 4.01; C 0.19 3.02 2.56; O 0.03 3.99 1.78; C 0.50 1.70 2.03; C 1.48 0.90 2.67; C 2.07 1.12 4.04; O 2.04 -0.06 2.04"}}, {"copies": 5, "per_nm²": 5.4, "each_further_copy_eV": {"rev-vdW-DF2": 8.67, "r²SCAN+rVV10": 9.3, "optB88-vdW": 8.23, "RPBE": 10.79, "range": "2.56 eV, 28% of their mean size (1.07 eV without RPBE)", "signs": "agree"}, "mean_of_all_copies_eV": {"rev-vdW-DF2": 5.25, "r²SCAN+rVV10": 5.68, "optB88-vdW": 5.01, "RPBE": 8.05}, "in_rev-vdW-DF2": {"copies_by_their_bonds": {"O to 1 Ru": 2, "C to 1 Ru; C to 2 Ru; O to 2 Ru (×2)": 1, "C to 1 Ru; O to 1 Ru (×2)": 1, "C to 1 Ru; H to 1 Ru; O to 1 Ru (×2)": 1}, "bonds_to_the_slab_Å": {"C–Ru": "2.09 to 2.43", "H–Ru": "1.86", "O–Ru": "2.05 to 2.26"}, "to_the_nearest_other_copy_Å": "2.59 to 2.76", "mean_bader_charge_e": -0.61, "work_function_eV": 4.82, "largest_move_of_a_slab_atom_Å": 0.15, "structure_Å": "C -3.13 9.30 3.34; C -2.82 8.90 1.94; O -3.54 7.79 1.54; C -1.29 9.03 1.65; C -0.63 7.81 2.00; C 0.09 7.72 3.29; O -0.98 6.66 1.47; C 4.41 4.61 3.92; C 4.14 5.15 2.57; O 5.08 5.17 1.75; C 2.82 5.73 2.19; C 2.85 7.10 2.79; C 2.93 7.24 4.28; O 2.80 8.13 2.08; C 8.72 0.84 4.14; C 8.47 1.10 2.68; O 9.50 1.08 1.92; C 7.22 1.49 2.11; C 5.94 1.75 2.66; C 5.49 1.39 4.06; O 5.06 2.33 1.93; C -2.05 3.89 4.66; C -2.32 4.87 3.53; O -2.27 4.40 2.33; C -2.77 6.14 3.89; C -3.01 6.62 5.23; C -2.07 6.38 6.40; O -4.01 7.34 5.47; C 1.12 4.46 6.20; C 1.65 3.09 5.80; O 1.94 2.31 6.71; C 2.01 2.74 4.43; C 1.62 3.11 3.15; C 0.41 3.91 2.84; O 2.33 2.65 2.15"}}], "denser_layers": "The search stopped once further copies bound over 3.5 eV more weakly than a lone one on PET-MAD. Beyond 4 in the cell further copies bind over 3.5 eV more weakly than a lone one in rev-vdW-DF2, so those rows are forced packings. A real layer may saturate well before that.", "lower_structures": ["In rev-vdW-DF2, with 5 in the cell, a start in which a copy rose out of contact with the slab ended 1.74 eV a cell lower, so that layer is at best metastable."], "whether_the_methods_agree_on_further_copies": {"margin_eV": 0.05, "on_each_member's_sign": {"agree": 5, "disagree": 0}, "on_each_pair's_order": {"agree": 10, "disagree": 0}}, "run_times": ["a search for a fragment's layers with the learned potential PET-MAD (126 atoms): 3,432 s on 16 vCPUs (Intel Xeon).", "anneals by molecular dynamics, and relaxations with a learned potential, and not DFT, 5 runs (70 to 126 atoms): 108 to 176 s each on one shared H100.", "relaxations with a learned potential, and not DFT, 5 runs (70 to 126 atoms): 1 to 3 s each on one shared H100.", "rev-vdW-DF2 relaxation of a slab in our DFT code, 22 runs (56 to 126 atoms): 27 to 1,951 s each on 16 vCPUs (AMD EPYC, Intel Xeon).", "rev-vdW-DF2 single point on a slab in our DFT code, with a search for lower electronic states, 7 runs (56 to 126 atoms): 24 to 833 s each on 16 vCPUs (AMD EPYC, Intel Xeon).", "r²SCAN+rVV10 single point on a slab in our DFT code, with a search for lower electronic states, 6 runs (56 to 126 atoms): 128 to 209 s each on 16 vCPUs (AMD EPYC).", "optB88-vdW single point on a slab in our DFT code, with a search for lower electronic states, 6 runs (56 to 126 atoms): 43 to 178 s each on 16 vCPUs (AMD EPYC, Intel Xeon).", "RPBE single point on a slab in our DFT code, with a search for lower electronic states, 6 runs (56 to 126 atoms): 32 to 116 s each on 16 vCPUs (AMD EPYC, Intel Xeon)."]}